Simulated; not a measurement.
{"formula": "Ti2NbGe6", "space_group": "C222", "property": "optical response and colour of a metal", "method": {"name": "r²SCAN", "program": "dft", "known_error": "In our tests on 21 metals, its reflectance near 633 nm missed the measured one by 4 percentage points in the median, but by 19 to 28 in copper, TiN and AuAl₂, and in an earlier test by 38 in VN."}, "notes": ["The spectrum is that of independent particles, without local fields or spin–orbit coupling. The free electrons' damping isn't calculated, but taken as 0.1 eV. The transitions between bands are smeared by 0.1 eV, and their lifetimes, which would smooth peaks and dips, are left out.", "A reflectance is a flat surface's at normal incidence, and the colour is that of its mirror reflection in daylight. They and ε are means over polarisations. The film is free-standing and has that mean ε, and the sunlight is AM1.5G. The sphere is far smaller than the wavelength, and a value for a range is a mean over photon energy.", "The lowest plasmon is taken as the first energy at which ε₁ rises through zero with an ε₂ under 2, or under 5 if that zero is sharp. The strongest peak of energy loss can lie far higher. Over 8 eV ε₁ often grazes zero, so the plasmon can be many eV wide, and another zero could have counted. Its energy hasn't been tested against measurement."], "structure": {"cell": {"a": 4.939, "b": 8.537, "c": 6.784}, "sites": [["Ti", "4k", 0.25, 0.25, 0.6673], ["Nb", "2a", 0, 0, 0], ["Ge", "4g", 0, 0.3333, 0], ["Ge", "8l", 0.2444, 0.417, 0.3352]], "relaxed_in": "r²SCAN", "starting_structure": "a calculated one from the Alexandria database"}, "values": {"unscreened_plasma_energy_of_free_electrons_eV": 4.18, "least_unscreened_plasma_energy_over_polarisations_eV": 4.0, "polarisation_of_plasmon_and_onset": "none, as they are those of the mean ε", "lowest_plasmon_eV": 18.63, "interband_onset_eV": null, "reflectance_percent": {"450 nm": 56, "550 nm": 56, "633 nm": 55, "650 nm": 55}, "permittivity_at_633_nm": {"ε1": 9.1, "ε2": 28}, "interband_ε2": {"0.5 eV": 42, "0.75 eV": 34, "1 eV": 30, "1.25 eV": 26, "1.5 eV": 29, "2 eV": 28, "3 eV": 20, "5 eV": 17}, "colour_CIELAB": {"L*": 79, "a*": 0, "b*": 0, "C*": 0}, "sunlight_absorbed_by_an_opaque_piece_percent": 43, "daylight_through_a_10_nm_film_percent": 16, "width_of_hyperbolic_range_eV": 0.0, "absorption_of_a_small_sphere_in_water_um2_per_um3": {"400 to 700 nm": 9.5, "700 to 1350 nm": 4.0}, "mean_interband_ε2_from_800_to_2500_nm": 31}, "ground_state": {"method": "r²SCAN", "program": "dft", "energy_above_hull_meV_per_atom": 35, "magnetic_order": "none"}, "notes_on_the_results": {"notes": ["The free electrons' plasma energy is 4.18 eV (4.2 along a, 4.3 along b and 4.0 along c). The mean ε₁ first rises through zero at 0.84 eV, but with an ε₂ of 35 that is too damped to count as a plasmon. The lowest zero that is sharp, or has little loss, is the plasmon at 18.63 eV.", "The mean ε₂ of the transitions between bands is already over 1 at 0.3 eV, the lowest energy that is looked at, so no onset is given. A clear window, in which it stays under 1 just above the plasmon, is looked for only where the plasmon lies under 5 eV.", "At 633 nm, depending on the polarisation, it reflects 55% along a, 59% along b and 52% along c, a contrast of 6 points by the unrounded values.", "The absorption of a small sphere of it in water has no strong, clear peak between 0.5 and 5 eV, but rises to 29 μm² per μm³ by 5 eV. The sphere's plasmon needs ε₁ near −3.5 and a small ε₂.", "From 3.79 eV to 5.12 eV, ε₁ is negative for one polarisation and positive for another, and that is the widest of several such stretches. But to count as hyperbolic it has to be larger in size than ε₂ in both, and no such range is 0.05 eV wide. Within that stretch it comes nearest at 4.68 eV, where ε is 1.3 + 16i along a, 2.8 + 16i along b and −8.2 + 19i along c."]}, "run_times": {"this_property": ["r²SCAN single point with independent-particle optics (9 atoms, 420 k-points, 210-point k-mesh for the optics, 121 bands, k·p interpolation between the k-points): 97 s on 4 vCPUs (AMD EPYC)."]}}